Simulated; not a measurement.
{"formula": "ZrCo", "space_group": "Pm-3m", "property": "relaxed structure and ground state", "method": {"name": "vdW-DF-cx", "program": "VASP 6.6.1", "in_general": "The crystal is relaxed with density functional theory in VASP, a plane-wave PAW code, using vdW-DF-cx, a nonlocal van der Waals functional, with spin. DFT starts from a learned potential's guess (PET-MAD or PET-OMat) where that lies near the starting structure, and from the starting structure too where the guess goes far. A few collinear magnetic orders are tried wherever a moment survives, and the relaxation keeps the starting symmetry unless such an order lowers it. All this is at 0 K, for perfectly ordered crystals, without zero-point energy, spin–orbit coupling or a Hubbard U. VASP gives the energies, forces and stresses, and our own optimiser moves the atoms and the cell, with the stress corrected for the finite cutoff."}, "values": {"volume_Å3_per_atom": 15.5, "density_g_per_cm3": 8.05, "formation_energy_eV_per_atom": -0.306, "band_gap_eV": 0.0, "magnetic_order": "none"}, "structure": {"cell": {"a": 3.141}, "sites": [["Zr", "1a", 0, 0, 0], ["Co", "1b", 0.5, 0.5, 0.5]], "relaxed_in": "vdW-DF-cx", "starting_structure": "a measured one from the Crystallography Open Database", "before_relaxation": {"space_group": "Pm-3m", "cell": {"a": 3.194}, "sites": [["Zr", "1a", 0, 0, 0], ["Co", "1b", 0.5, 0.5, 0.5]]}}, "measured": ["Measured at an unlisted temperature: a = 3.194 Å (Vestnik Moskovskogo Universiteta, Khimiya 23, 35, 1968; COD 1524036). The relaxed volume is 4.9% smaller."], "notes_on_the_results": {"notes": ["Relaxed ZrCo: space group Pm-3m, 2 atoms in the primitive cell, 15.50 Å³ per atom, 8.05 g/cm³", "Neighbours: Zr has 8 Co at 2.72 Å and 6 Zr at 3.14 Å. Co has 8 Zr at 2.72 Å and 6 Co at 3.14 Å.", "Formation energy: −0.306 eV per atom, from hcp Zr (space group P6_3/mmc) and ferromagnetic hcp Co (space group P6_3/mmc).", "Magnetism: no moments.", "No state is clearly lower than this one, of those found from five collinear starts. On the structure relaxed from parallel spins, rougher runs with fewer k-points give the states these energies in meV per Co, by the share of Co–Co pairs that are opposed: all at 3.16 Å (0.6 μB on Co), −6.3; parallel (0.4 μB on Co), −6.1; 2/3 at 3.16 Å (0.4 μB on Co), −2.1; 1/3 at 3.16 Å (0.3 μB on Co), −1.9; no moments, 0. With each relaxed and with the full k-points, the lowest of them lies 0.7 meV per Co below this state, which is too little to count.", "Band gap (vdW-DF-cx): none, so it is a metal. The density of states at the Fermi level, averaged over about 0.1 eV, is 1.11 per eV per atom."]}, "run_times": {"this_calculation": ["The learned potential PET-OMat, first guess at the structure, which DFT may not use (2 atoms): 5 s on 4 vCPUs (AMD EPYC).", "VASP, vdW-DF-cx single point, 10 runs (light settings): from 14 s (2 atoms, 1,372 k-points) to 2.3 min (2 atoms, 1,372 k-points, spin-polarised) on 16 vCPUs, summing to 9.4 min.", "The learned potential PET-OMat, finite-difference Hessian to precondition DFT's relaxation, 9 runs: from 4 s to 10 s (both of those: 2 atoms) on 4 vCPUs, summing to 47 s.", "VASP, vdW-DF-cx relaxation, 9 runs: from 88 s (2 atoms, 3,456 k-points, 3 steps) to 6.1 min (4 atoms, 12×12×12 k-mesh, spin-polarised, 4 steps) on 16 vCPUs, summing to 28 min.", "VASP, vdW-DF-cx single point with band energies (2 atoms, 1,372 k-points, bands at 140 k-points): 23 s on 16 vCPUs (AMD EPYC).", "Together these used 10 vCPU-hours."]}}